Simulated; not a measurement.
{"formula": "SrCd2Sb2", "space_group": "P-3m1", "property": "the gap in a hybrid made for molecules, with unscreened exchange at long range", "method": {"name": "a long-range corrected hybrid, starting from the crystal as relaxed in r²SCAN+rVV10", "program": "dft", "settings": {"hybrid": "LC-wPBE"}, "run_in": "LC-ωPBE", "as_run": ["The DFT code calculated the crystal as relaxed in r²SCAN+rVV10, with no atom moved, in LC-ωPBE, which has no exact exchange at short range and 100% at long range, on PBE."], "in_general": "CAM-B3LYP (Yanai et al., 2004) and LC-ωPBE (Vydrov and Scuseria, 2006) lack a crystal's screening. Spin–orbit coupling and zero-point motion are left out. Allowing for those, in our tests CAM-B3LYP's gaps were 1 to 3 eV too wide in semiconductors and main-group oxides, and LC-ωPBE's 4 to 5, reaching 5 and 7 with partly filled d shells. CAM-B3LYP was within about 1 eV in alkali halides and alkaline-earth fluorides. The DFT code gives the levels and the moments. Our own scripts find the band edges, taking levels between the k-mesh's points from a like hybrid of shorter range."}, "notes": ["The DFT code calculated the crystal as relaxed in r²SCAN+rVV10, with no atom moved, in LC-ωPBE, which has no exact exchange at short range and 100% at long range, on PBE."], "structure": {"cell": {"a": 4.723, "c": 7.816}, "sites": [["Sr", "1a", 0, 0, 0], ["Cd", "2d", "1/3", "2/3", 0.3691], ["Sb", "2d", "1/3", "2/3", 0.7496]], "relaxed_in": "r²SCAN+rVV10", "starting_structure": "a measured one from the Crystallography Open Database"}, "values": {"band_gap_by_LC-ωPBE_in_eV": 4.53}, "notes_on_the_results": {"notes": ["Band gap (LC-ωPBE): 4.53 eV, direct, at Γ. r²SCAN+rVV10's own gap is 0.38 eV, from Γ to a point near k = (0, 0, 0.18), and its least direct gap is 0.43 eV. Here k is in the reciprocal axes of the conventional cell."]}, "run_times": {"this_calculation": ["LC-ωPBE single point (5 atoms, 144 k-points): 21 s on 16 vCPUs (AMD EPYC).", "The DFT code, double-range-separated hybrid single point with band energies (5 atoms, 144 k-points, bands at 3 k-points): 49 s on 16 vCPUs (AMD EPYC).", "Together these used 19 vCPU-minutes."]}}